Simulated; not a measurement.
{"formula": "CuSc5S8", "space_group": "F-43m", "property": "large polarons", "method": {"name": "r²SCAN, by Fröhlich's model and Feynman's solution of it, from the band masses, the Born charges and the vibrations at Γ", "program": "dft", "known_error": "In our tests on six simple semiconductors and halides, the electrons' coupling lay within 20% of the value that follows from measurements in five (listed by Devreese, arXiv:cond-mat/0004497) and was half of it in CuCl (whose measured phonon we took from memory), and holes, edges of d or f bands and compounds of Pb, Bi or Po weren't tested."}, "notes": ["Masses are in electron masses, at the polar phonons' energy from each band edge, and α is the Fröhlich coupling. The model leaves out short-range forces, which can trap a carrier whatever its α.", "The remaining notes are on the crystal's structure and ground state.", "r²SCAN puts Cu's and Ag's filled d levels too high, so such a compound's gap is typically 0.6 to 1.1 eV too narrow, and can close."], "caution": "Some of these results are doubtful; see the notes after them.", "structure": {"cell": {"a": 10.577}, "sites": [["Cu", "4a", 0, 0, 0], ["Sc", "4c", 0.25, 0.25, 0.25], ["Sc", "16e", 0.6304, 0.6304, 0.6304], ["S", "16e", 0.3832, 0.3832, 0.3832], ["S", "16e", 0.8715, 0.8715, 0.8715]], "relaxed_in": "r²SCAN", "starting_structure": "a calculated one from the Alexandria database"}, "values": {"electron_frohlich_coupling": 1.02, "electron_polaron_binding_meV": 46, "electron_polaron_mass_m_e": 0.82, "hole_frohlich_coupling": 1.83, "hole_polaron_binding_meV": 84, "hole_polaron_mass_m_e": 3.8, "mean_longitudinal_polar_phonon_meV": 45}, "ground_state": {"method": "r²SCAN", "program": "dft", "energy_above_hull_meV_per_atom": 40, "magnetic_order": "none"}, "notes_on_the_results": {"notes": ["ε∞ is 7.31 and ε₀ is 14.6, and 1/ε∞ − 1/ε₀, as a mean over directions, is 0.0684. The longitudinal polar modes that screen most lie between 35 and 50 meV.", "Electrons, at Γ: the conductivity mass is 0.68, and α uses ⟨√m⟩² = 0.73, over 3 bands. Summed over the polar modes, α is 1.02, and with a mean phonon of 45 meV the length √(ħ/2mω) is 10.8 Å. The polaron is bound by 46.4 meV, and its mass is 0.82. By direction and band, the masses run from about 0.45 to 1.7 or more, so one mass stands for them only roughly.", "Holes, at Γ: the conductivity mass is 2.7, and α uses ⟨√m⟩² = 2.3, over 3 bands. Summed over the polar modes, α is 1.83, and with a mean phonon of 45 meV the length √(ħ/2mω) is 6.1 Å. The polaron is bound by 83.7 meV, and its mass is 3.8. The bands' mixing, which is left out, would make the polaron heavier. By direction and band, the masses run from about 0.51 to 6.9 or more, so one mass stands for them only roughly.", "With so narrow a calculated gap, ε∞ and a light band's mass can be far off, and the polarons' values with them."]}, "run_times": {"this_property": ["r²SCAN DFPT Γ-point phonons, permittivity and Born charges with their ground state (14 atoms, 5×5×5 k-mesh, further k-points of its own for the field's response): 3.1 min on 4 vCPUs (Intel Xeon 6975P-C).", "r²SCAN single point with band energies (14 atoms, 3×3×3 k-mesh, bands at 49 k-points): 25 s on 4 vCPUs (AMD EPYC).", "Together these used 14 vCPU-minutes."]}}